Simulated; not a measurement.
{"formula": "LiAlTe2", "space_group": "I-42d", "property": "point defect", "of": {"defect": "Si on Al's site"}, "method": {"name": "r²SCAN+rVV10 supercell at one k-point, searched from several starting structures in PBEsol, corrected for its size, and set against HSE06's band edges", "program": "VASP 6.6.1, with our DFT code for the band edges and the permittivity, and pydefect 0.10.1 for the correction"}, "notes": ["Charges from +1 to −3 were calculated, in a supercell of 48 atoms whose images lie 11.6 Å apart. There, at one mean-value k-point, away from Γ, VASP relaxed 22 defect structures with PBEsol, and then, with r²SCAN+rVV10, the best at each charge that the defect held. A relaxation stops, often at its first step in the second functional, once it is predicted to gain under 4 meV more in the first or 8 meV in the second, and that gain is counted. One that runs out of steps may have up to 50 meV left. The size correction (after Kumagai and Oba) uses a static permittivity of 7.4 to 8.0 by axis.", "The remaining notes are on the crystal's structure and ground state.", "The gap in r²SCAN+rVV10 is typically 20 to 30% too narrow, by our tests.", "With spin–orbit coupling a gap in r²SCAN+rVV10 is usually too narrow, so it needn't be nearer the real one than the gap without."], "caution": "Some of these results are doubtful; see the notes after them.", "structure": {"cell": {"a": 6.35, "c": 11.766}, "sites": [["Li", "4a", 0, 0, 0], ["Al", "4b", 0, 0, 0.5], ["Te", "8d", 0.2669, 0.25, 0.125]], "relaxed_in": "r²SCAN+rVV10", "starting_structure": "a measured one from the Crystallography Open Database"}, "values": {"host_band_gap_eV": 3.08, "stable_charges": [1, 0, -1], "transition_levels": [{"charges": "+1/0", "above_valence_band_eV": 1.88, "below_conduction_band_eV": 1.2}, {"charges": "0/-1", "above_valence_band_eV": 2.09, "below_conduction_band_eV": 0.99}], "formation_energy_with_fermi_level_at_valence_band_top_eV": {"+1": -0.64, "0": 1.25, "-1": 3.33, "-2": 6.64, "-3": 10.09}, "formation_energy_with_fermi_level_in_mid_gap_eV": 0.9, "growth_for_these_energies": {"favours_the_defect": "most", "chemical_potentials_from_elements_at_0_K_eV": {"Si": 0.0, "Al": -1.22}, "in_equilibrium_with": ["solid LiSiTe₂ (structure by analogy)"]}, "unpaired_electrons": {"+1": 0, "0": 1, "-1": 0}, "capture_of_a_carrier": {"charge_before": 0, "captures": "hole", "zero_phonon_line_eV": 1.88, "relaxation_energy_eV": 0.37, "mean_phonon_energy_meV": 24, "huang_rhys_factor": 15.4, "classical_barrier_to_nonradiative_capture_eV": 1.54, "emission_peak_if_radiative_eV": 1.51, "emission_width_at_300_K_eV": 0.34}}, "ground_state": {"method": "r²SCAN+rVV10", "program": "our DFT code", "energy_above_hull_meV_per_atom": 0, "magnetic_order": "none"}, "notes_on_the_results": {"notes": ["Aligned by the mean electrostatic potential, HSE06's valence-band top lies 0.28 eV below r²SCAN+rVV10's, and its conduction-band bottom 0.15 eV above r²SCAN+rVV10's, whose gap is 2.66 eV with the supercell's settings. These values leave out spin–orbit coupling, which narrows the ground state's gap by 0.22 eV. Unless it is said below, a deep level stays put while those edges move, so its depth changes by that edge's shift.", "At a charge of +1, it has 4 Te at 2.54 Å, where Al had 4 Te at 2.62 Å. At a charge of 0, with one unpaired electron and 88% of the atoms' spin on one Si and four Te, it has 4 Te at 2.65 Å, where Al had 4 Te at 2.62 Å. At a charge of −1, it has 3 Te at 2.63 to 2.66 Å, 2 Li at 2.93 to 3.16 Å and 1 Al at 3.19 Å, where Al had 4 Te at 2.62 Å (of which 1 Te is now 4.29 Å away), and lies 1.9 Å off the site.", "At a charge of −3 it or the atoms near it can rearrange, but the best such structure that was found misses being stable by 0.60 eV where it comes nearest: it has 1 Al at 2.51 Å, 2 Te at 2.62 to 2.68 Å and 2 Li at 2.70 to 2.90 Å, where Al had 4 Te at 2.62 Å (of which 2 Te are now 3.27 to 4.44 Å away), and lies 2.0 Å off the site.", "At a charge of 0 the defect can capture a hole from the valence-band top, which frees 1.88 eV. The atoms then move, by 3.8 amu^½ Å in mass-weighted distance, and give 0.37 eV to phonons, so the emission peaks at 1.51 eV. Of that relaxation, 0.07 eV is the correction for the cell's size, mostly for the ions' polarisation beyond it. The motion and its forces are only those within the cell. By the forces that set off that motion, the phonons' mean energy is 24 meV, and so the Huang–Rhys factor is 15. That makes the band 0.22 eV wide at half its height in the cold, and 0.34 eV at 300 K. The two states' parabolas cross 1.5 eV up, which is the classical barrier to capture without light. Any error in HSE06's gap passes into these energies. Stiff modes rule the phonons' mean energy, so the Huang–Rhys factor is a lower bound. In our tests in GaN, this method's emission peaks were 0.15 to 0.9 eV too low.", "With the Fermi level less than 0.64 eV above the valence-band top its energy is below zero, so it would form until it had pushed the Fermi level back.", "The size correction reaches 1.9 eV, so the energy at a charge of −3 is less sure. The charge 0 is stable by only 0.10 eV, which is within this method's error, so it may not be stable at all. Only the nearest neighbours are listed, so longer bonds may be left out. HSE06 often makes so wide a gap too narrow, by a few tenths of an eV or, in the widest, by over 2 eV, so levels may lie further from one edge or both than is given, and one just inside the true gap may be missed. The edges' error also passes into the formation energies of charged states, and of those with a shallow or localised carrier."], "on_the_method": {"known_error": "Twenty donors' levels were 0.15 eV from measured ones on average, but the seven deeper than 0.1 eV were 0.4 off and the worst 1.4; formation energies were 0.5 eV off for Schottky and Frenkel pairs, nearly all in halides, and a like calculation of neutral oxygen vacancies was 0.8 eV off."}}, "run_times": {"this_property": ["Our DFT code, r²SCAN single point, 2 runs (8 atoms): 8 s (36 k-points) and 10 s (200 k-points) on 4 vCPUs (AMD EPYC).", "Our DFT code, r²SCAN single point with band energies, 2 runs (8 atoms, 36 k-points): 7 s (bands at 10 k-points) and 14 s (bands at 49 k-points) on 4 vCPUs (AMD EPYC).", "Our DFT code, HSE06 single point with band energies (8 atoms, 75 k-points, bands at 4 k-points): 49 s on 16 vCPUs (AMD EPYC).", "Our DFT code, r²SCAN single point with band energies (8 atoms, 75 k-points, bands at 4 k-points): 7 s on 4 vCPUs (AMD EPYC).", "Our DFT code, r²SCAN DFPT Γ-point phonons, permittivity and Born charges with their ground state (8 atoms, 75 k-points, further k-points of its own for the field's response): 36 s on 16 vCPUs (AMD EPYC).", "pydefect, finite-size charge corrections, 25 runs: 2 to 3 s each on 4 vCPUs (AMD EPYC), summing to 67 s.", "Its runs, timed or not, include those on the perfect crystal, and any on an element, but not those behind its hull of competing phases."]}}